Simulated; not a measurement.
{"formula": "CuTa2O6", "space_group": "P4_2/mnm", "property": "core-level shift in X-ray photoemission", "of": {"line": "Ta 4f", "reference": "tantalum, in space group 229"}, "method": {"name": "r²SCAN without spin–orbit coupling, with a core electron taken out of one atom in a supercell of 72 atoms, and the valence electrons relaxed (ΔSCF). Our own script subtracts the reference crystal's result", "program": "VASP 6.6.1, with our DFT code and pydefect 0.10.1 for a charged supercell's images", "known_error": "Our only tests on magnets were ten lines of Fe, Co, Ni, NiO, Co₃Sn₂S₂, CuBi₂O₄ and VN (to which r²SCAN gives moments), of which divalent Cu's lay 1.5 eV below the measured one, and the others from 0.7 below to 0.4 above, while in ionic oxides without moments most lines were about 1 eV too high."}, "notes": ["The hole leaves the supercell charged. The screening part includes a correction of +0.35 eV for its periodic images, with the electrons' permittivity of 6.2 to 6.4 that our DFT code gives in PBEsol+U.", "Counted from the valence band's top, as the known error's measurements of such crystals are too, a shift tells as much of that top as of the atom's charge. Counted from the Fermi level, as most spectra are, the line would lie higher by up to that top's real distance from the conduction band. The top is r²SCAN's, whose error differs between kinds of state, so a small shift between two crystals with unlike tops may be the functional's.", "A positive shift is a higher binding energy than the reference's. The initial-state part is from the level's depth in the ground state, and the screening part is positive where the hole is screened less well than in the reference. Satellites, vibrations and surfaces are left out.", "The level's depth is from the crystal's own cell, and the screening part from two runs of the supercell with the same settings, with the hole and without. There the hole's atom is a species of its own, and the others may have softer PAW files.", "The reference was calculated at its measured structure.", "The remaining notes are on the crystal's structure and ground state.", "A real form can lie above another if it is made at high pressure or temperature. DFT can also misrank two forms, as r²SCAN puts rutile above anatase, and hcp Co above bcc.", "r²SCAN can choose the wrong magnetic order, or give one to a crystal that really has none."], "caution": "The crystal's structure or ground state is in some doubt; see the notes after the results.", "structure": {"cell": {"a": 4.696, "c": 9.267}, "sites": [["Cu", "2a", 0, 0, 0], ["Ta", "4e", 0, 0, 0.3316], ["O", "4f", 0.3054, 0.3054, 0], ["O", "8j", 0.2952, 0.2952, 0.3212]], "relaxed_in": "r²SCAN", "starting_structure": "a calculated one from the Materials Project"}, "values": {"binding_energy_from_the_valence_band_top_eV": 24.46, "binding_energy_shift_eV": 2.86, "initial_state_part_eV": 1.32, "screening_part_eV": 1.55, "counted_from": "the valence band's top", "reference_counted_from": "the Fermi level"}, "ground_state": {"method": "r²SCAN", "program": "our DFT code", "energy_above_hull_meV_per_atom": 43, "magnetic_order": "antiferromagnetic"}, "notes_on_the_results": {"notes": ["The spins were started in the crystal's antiferromagnetic order. The reference, tantalum, is calculated with no moments allowed, so any shift includes what the moments themselves do.", "The remaining notes are on the crystal's structure and ground state.", "Another structure of this formula, one from OQMD in space group Pmmm, lies 41 meV per atom below the crystal.", "Without a U, the gap in r²SCAN of a compound with moments on an open d shell can be several times too narrow."]}, "run_times": {"this_property": ["Our DFT code, PBEsol+U DFPT permittivity and Born charges with their ground state (36 atoms, 90 k-points, further k-points of its own for the field's response, spin-polarised): 3.1 min on 16 vCPUs (AMD EPYC).", "pydefect, image-charge correction: 2 s on 4 vCPUs (AMD EPYC).", "Its runs, timed or not, include those on its reference."]}}